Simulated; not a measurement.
{"formula": "Na2Ti3Cl8", "space_group": "C2/m", "property": "effective masses", "method": {"name": "r²SCAN+U without spin–orbit coupling or phonons, as the bare bands' conductivity masses, averaged over each edge's carriers at 300 K", "program": "The DFT code and BoltzTraP2 26.3.1"}, "notes": ["A carrier's mass is the harmonic mean over directions.", "The distance to the next band is the least at one k-point, among the states within 0.1 eV of the edge.", "A density-of-states mass is that of one band with both spins which would hold as many carriers.", "The moments are held in their order, which a real crystal may have lost at 300 K. Another order, even of nearly the same energy, can halve or double a heavy mass.", "Values are capped at 50 mₑ. A heavier mass is only rough, and the interpolation's noise can make it far too light.", "These masses can depend strongly on the U, and with the same U two codes differed by a quarter in one of our tests. Real carriers in such a crystal may hop as small polarons, which are left out.", "Coordinates of k are in the reciprocal axes of the conventional cell.", "The remaining notes are on the crystal's structure and ground state.", "In our tests on five chlorides and bromides, the gap in r²SCAN with a U was up to 1.5 eV too narrow.", "r²SCAN+U can choose the wrong magnetic order, or give one to a crystal that really has none.", "With a U, an order of the d orbitals can distort a crystal far more than it really does."], "caution": "Some of these results are doubtful; see the notes after them.", "structure": {"cell": {"a": 12.961, "b": 7.519, "c": 7.844, "beta": 123.49}, "sites": [["Na", "4i", 0.3412, 0, 0.5262], ["Ti", "2a", 0, 0, 0], ["Ti", "4e", 0.25, 0.25, 0], ["Cl", "4i", 0.0959, 0, 0.7859], ["Cl", "4i", 0.3994, 0, 0.2211], ["Cl", "8j", 0.1605, 0.2384, 0.2216]], "relaxed_in": "r²SCAN+U (U = 1.4 eV on Ti)", "starting_structure": "a measured one from the Crystallography Open Database"}, "values": {"electron_mass_mₑ": 4.2, "electron_masses_by_direction_mₑ": {"at 4° from a": 3.0, "along b": 3.3, "at 4° from the normal to the ab plane": 12}, "electron_density_of_states_mass_mₑ": 2.6, "effective_density_of_conduction_states_at_300_K_per_cm3": 1e+20, "conduction_bottom_at": "Γ", "distance_to_the_next_conduction_band_of_its_spin_eV": 0.07, "distance_to_the_conduction_bottom_of_the_other_spin_eV": 0.07, "hole_mass_mₑ": 13, "hole_masses_by_direction_mₑ": {"along b": 5.6, "at 3° from a": 18, "at 3° from the normal to the ab plane": "over 50"}, "hole_density_of_states_mass_mₑ": 7.7, "effective_density_of_valence_states_at_300_K_per_cm3": 5.3e+20, "valence_top_at": "zone-boundary point k = (1, 0, −0.5)", "distance_to_the_next_valence_band_of_its_spin_eV": 0.03, "distance_to_the_valence_top_of_the_other_spin_eV": 0.1}, "ground_state": {"method": "r²SCAN+U", "program": "dft", "energy_above_hull_meV_per_atom": 3, "magnetic_order": "ferrimagnetic", "kind_of_order_is_decided_in_this_method": false}, "notes_on_the_results": {"notes": ["Holes, whose edge lies at the zone-boundary point k = (1, 0, −0.5): 5.64 mₑ along b, 17.9 at 3° from a and 180 at 3° from the normal to the ab plane, with a harmonic mean of 12.6. Their density-of-states mass, that of one band with both spins which would hold as many carriers as all their valleys do, is 7.67 mₑ. At the edge's own wavevector, the next band of its spin lies 0.10 eV lower. Among the states within 0.1 eV of the edge, that vertical distance falls to about 0.03 eV. The other spin's edge lies about 0.10 eV lower.", "The remaining notes are on the crystal's structure and ground state.", "Its volume ends 11% larger than in the measured structure from which it began, which is beyond the usual error.", "The crystal's structure is within 0.1 Å of space group R-3m.", "The crystal's relaxation began in space group R3m with 13 atoms in the primitive cell, and didn't keep that symmetry.", "The magnetic order is undecided, since the lowest states are too close to rank with confidence."], "on_the_method": {"known_error": "We have no test on magnets or on bands as narrow as its electrons' and holes', whose masses depend strongly on the functional and the U, and whose real carriers often hop as small polarons."}}, "run_times": {"this_property": ["r²SCAN+U single point with band energies, 5 runs (13 atoms, 5×5×5 k-mesh, spin-polarised): from 24 s (bands at 56 k-points) to 41 s (bands at 320 k-points) on 16 vCPUs (AMD EPYC), summing to 2.9 min.", "BoltzTraP2, band interpolation and Boltzmann transport (13 atoms, 9 bands, 583 irreducible k-points): 6 s on 4 vCPUs (AMD EPYC).", "Together these used 46 vCPU-minutes."]}}